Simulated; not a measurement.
{"subject": "Diffusion of one Pd adatom on Ir(111)", "series": ["Adatoms on Ir(111), in which the adatom changes", "Pd adatoms on metals' close-packed faces, in which the substrate's metal changes"], "substrate": "The cell has Ir₆₄ and one adatom, in 10.84 × 10.84 Å at 60°, and is 22.1 Å high. It was cut from the fcc crystal (a = 3.834 Å in r²SCAN+rVV10), with close-packed rows along x, and its lowest 32 atoms are held. The clean slab was relaxed in each semilocal method, also from one random shake, which found nothing lower by over 0.02 eV. No other reconstruction was tried, whatever the real face does.", "method": {"r²SCAN+rVV10": "Plane-wave PAW in the DFT code, with a cutoff of 570 eV (the middle of a smooth one), 3 × 3 k-points centred on Γ, Gaussian smearing of 0.15 eV extrapolated to zero, and a dipole correction. Sites and saddles were run without spin, unless a test of each found a lower magnetic state. Each site and saddle is converged to 0.03 eV/Å on DFT's own forces, and each saddle's DFT curvature along its path is negative or nearly zero, unless a doubt says otherwise. Forces had an SCF tolerance of 1e-6 eV an atom, which is looser than the default. Each energy had the default, and the program's search for lower electronic states.", "PBEsol": "Converged in the same way at its own lattice constant (-0.1%), with a cutoff of 420 eV. Its points began at r²SCAN+rVV10's, and it had no search of its own for other sites or paths.", "RPBE": "Converged in the same way at its own lattice constant (+1.4%), with a cutoff of 420 eV. Its points began at r²SCAN+rVV10's, and it had no search of its own for other sites or paths.", "search": "The learned potential PET-MAD-S v1.6.0, corrected to this case's 10 r²SCAN+rVV10 points, proposed the structures. From 6 unlike places it found 2 sites and traced 2 paths between sites, and 4 exchanges with one surface atom, of which DFT followed the lowest if it came within about 0.6 eV of the hops. Every energy here is DFT's, but which sites a saddle joins, and the stability of each point in other directions, rest on that corrected potential. An exchange that DFT didn't follow can still end far below the adatom's lowest site.", "left_out": "The energies have no zero-point or thermal part, and no spin–orbit coupling. The cell is neutral, and the surface has no defects but those named."}, "known_errors": ["Against 87 measured barriers on flat faces, mostly of metals, r²SCAN+rVV10's median error is 26% (0.08 eV), more often too high than too low, which misses our mark of 20%. Between cases that share an adatom or a substrate and differ by over 0.1 eV, it has the right order in 169 of 186 pairs, with a mean error of 47% of the mean difference. The measurements have errors too, and those of different laboratories sometimes differ severalfold. On the 67 that all three have, the median errors are 25% in r²SCAN+rVV10, 26% in PBEsol and 19% in RPBE.", "Against 26 measured adsorption energies of metal atoms, nearly all on metals, r²SCAN+rVV10's median error is 26% (0.53 eV; always guessing the measured median gives 15%), and it binds too strongly in 21. That misses our mark of 10%.", "A harder search from other starts, begun on another potential, was made for 24 random cases of this sort. It changed none of 31 barriers by over 0.03 eV, and 2 more had a value in only one of the searches. Rearranged structures are only met by chance, and it met one over 0.1 eV below the usual search's lowest in 1 of those cases. In one its lowest site was 1.6 eV (20%) higher.", "In 15 random cases on flat metals, two more layers with a finer k-mesh and more vacuum changed barriers by a mean of 0.01 eV (2% of their mean size) and at most 0.03 eV, and adsorption energies by a mean of 0.04 eV (1% or less of their mean size) and at most 0.14 eV. In 1 case the larger cell gave no barrier. In one more the two cells' lowest sites were unlike structures, 2.8 eV apart.", "In 11 random cases on flat metals, a wider cell changed barriers by a mean of 0.01 eV (3% of their mean size) and at most 0.07 eV, and adsorption energies by a mean of 0.04 eV (1% of their mean size) and at most 0.11 eV. In one more the two cells' lowest sites were unlike structures, 1.1 eV apart."], "meanings": "An adsorption energy is from the clean slab and the free atom, and is negative where the atom binds. A barrier for hopping is the highest saddle on the lowest route that was found from the adatom's lowest site to a copy of it, less that site's energy. A structure counts as rearranged, and not as a site, if an atom of the slab has left its place, or if the adatom lies over 2 Å below where it would touch the slab from above (by covalent radii).", "energies_eV": {"barrier for hopping, in the easiest direction": {"r²SCAN+rVV10": 0.195, "PBEsol": 0.19, "RPBE": 0.163}, "adsorption energy": {"r²SCAN+rVV10": -4.014, "PBEsol": -3.969, "RPBE": -2.942}}, "agreement_between_methods": ["The barrier for hopping spans 0.032 eV among these 3 methods, or 18% of their mean size.", "The adsorption energy spans 1.072 eV among these 3 methods, or 29% of their mean size.", "They agree on the sign of each energy that more than one of them gives."], "rates_per_second": {"about": "At 25, 100, 250 and 400 °C, for crossing one copy of that saddle from the site that its barrier counts from, by transition-state theory with no tunnelling or recrossing. Every method takes r²SCAN+rVV10's prefactors, which treat the adatom alone, on a held slab, as a quantum harmonic oscillator. The prefactors haven't been checked against measurements, and an error of 0.1 eV in a barrier changes a rate 49-fold at 25 °C and 5.6-fold at 400 °C.", "hopping, in the easiest direction": {"prefactor": "1.9e12, 1.9e12, 1.9e12, 1.9e12 (from vibrations of 2.3, 2.3 and 5.5 THz at the site, and 2.9 and 5.4 THz across the saddle)", "note": "The barrier is under 3 kT from 400 °C in RPBE. The motion is then no longer by separate hops, and the rate is only a scale.", "r²SCAN+rVV10": "9.4e8, 4.3e9, 2.5e10, 6.5e10", "PBEsol": "1.1e9, 5.1e9, 2.8e10, 7.0e10", "RPBE": "3.3e9, 1.2e10, 5.0e10, 1.1e11", "fastest_over_slowest": "3.5, 2.7, 2, 1.7"}}, "routes_in_r²SCAN+rVV10": {"barrier for hopping, in the easiest direction": "Routes of this height span the whole plane. On the corrected potential one of them has 2 moves, of 1.6 and 1.6 Å, and advances by (1.4, 2.3) Å."}, "sites_and_saddles_in_r²SCAN+rVV10": {"lowest site": {"place": "an fcc hollow (above no atom of the second layer)", "nearest_neighbours_A": "3 Ir at 2.60", "height_over_the_clean_slab's_outermost_atom_A": 2.07, "most_displaced_atom_of_the_slab": "Ir, by 0.03 Å", "adatom's_Bader_charge_e": 0.06, "adatom's_Hirshfeld_moment_muB": 0.0, "change_in_the_work_function_eV": -0.54, "atoms_around_the_adatom_A": "Pd 0.00 0.00 0.00; Ir 1.37 -0.79 -2.05; Ir 0.00 1.59 -2.05; Ir -1.37 -0.79 -2.05; Ir 2.72 1.57 -2.07; Ir 0.00 -3.14 -2.07; Ir -2.72 1.57 -2.07"}, "saddle of the hop": {"energy_over_the_lowest_site_eV": 0.195, "place": "a bridge", "nearest_neighbours_A": "2 Ir at 2.52", "height_over_the_clean_slab's_outermost_atom_A": 2.1, "most_displaced_atom_of_the_slab": "Ir, by 0.05 Å", "adatom's_Bader_charge_e": 0.07, "adatom's_Hirshfeld_moment_muB": 0.0, "change_in_the_work_function_eV": -0.52, "adatom's_rough_share_of_the_motion_along_the_path": 0.99, "atoms_around_the_adatom_A": "Pd 0.00 0.00 0.00; Ir 0.66 -1.24 -2.10; Ir -0.74 1.19 -2.10; Ir 1.98 1.14 -2.07; Ir -2.06 -1.19 -2.07; Ir 0.64 3.51 -2.10; Ir 3.36 -1.20 -2.10; Ir -3.44 1.15 -2.09; Ir -0.72 -3.56 -2.09"}, "other site 1": {"energy_over_the_lowest_site_eV": 0.056, "place": "an hcp hollow (above an atom of the second layer)", "nearest_neighbours_A": "3 Ir at 2.60", "height_over_the_clean_slab's_outermost_atom_A": 2.07, "most_displaced_atom_of_the_slab": "Ir, by 0.03 Å", "adatom's_Bader_charge_e": 0.07, "adatom's_Hirshfeld_moment_muB": 0.0, "change_in_the_work_function_eV": -0.53, "atoms_around_the_adatom_A": "Pd 0.00 0.00 0.00; Ir -1.38 0.79 -2.06; Ir 0.00 -1.59 -2.06; Ir 1.38 0.79 -2.06; Ir -2.72 -1.57 -2.07; Ir 0.00 3.14 -2.07; Ir 2.72 -1.57 -2.07"}}, "clean_surface": {"work_function_eV": {"r²SCAN+rVV10": 5.57, "PBEsol": 5.57, "RPBE": 5.31}, "top_layer's_d_band_centre_from_the_Fermi_level_eV": {"r²SCAN+rVV10": {"Ir": -2.32}}}, "free_atom": {"moment_muB": {"r²SCAN+rVV10": 0.0, "PBEsol": 0.0, "RPBE": 0.0}}, "run_times": ["r²SCAN+rVV10 relaxation of a bulk metal in the DFT code (1 atoms): 12 s on 8 vCPUs (AMD EPYC).", "r²SCAN+rVV10 relaxation of a clean slab (64 atoms): 551 s on 16 vCPUs (AMD EPYC).", "search for sites and paths on the learned potential PET-MAD-S v1.6.0 (65 atoms): 211 s on 8 vCPUs (AMD EPYC).", "r²SCAN+rVV10 single points that steer the search in the DFT code, 2 runs (65 atoms): 205 to 229 s each on 16 vCPUs (AMD EPYC, Intel Xeon).", "search for sites and paths on the learned potential PET-MAD-S v1.6.0, corrected to the DFT points so far, 2 runs (65 atoms): 137 to 209 s each on 8 vCPUs (AMD EPYC, Intel Xeon).", "r²SCAN+rVV10 points that settle a minimum, and its search for lower states, in the DFT code, 2 runs (65 atoms): 919 to 1,199 s each on 16 vCPUs (AMD EPYC, Intel Xeon).", "r²SCAN+rVV10 points that settle a saddle, and its search for lower states, in the DFT code (65 atoms): 876 s on 16 vCPUs (Intel Xeon).", "r²SCAN+rVV10 single point of a clean slab, with the search for lower states, in the DFT code (64 atoms): 474 s on 16 vCPUs (AMD EPYC).", "r²SCAN+rVV10 states of a free atom in the DFT code (1 atoms): 141 s on 8 vCPUs (AMD EPYC).", "r²SCAN+rVV10 single points for the adatom's vibrations in the DFT code, 2 runs (65 atoms): 315 to 401 s each on 16 vCPUs (AMD EPYC, Intel Xeon).", "PBEsol relaxation of a bulk metal in the DFT code (1 atoms): 8 s on 8 vCPUs (AMD EPYC).", "PBEsol relaxation of a clean slab, 2 runs (64 atoms): 17 to 185 s each on 16 vCPUs (AMD EPYC).", "PBEsol single point of a clean slab, with the search for lower states, in the DFT code (64 atoms): 175 s on 16 vCPUs (AMD EPYC).", "PBEsol states of a free atom in the DFT code (1 atoms): 14 s on 8 vCPUs (AMD EPYC).", "PBEsol points that settle a minimum, and its search for lower states, in the DFT code, 2 runs (65 atoms): 631 to 698 s each on 16 vCPUs (Intel Xeon).", "PBEsol points that settle a saddle, and its search for lower states, in the DFT code (65 atoms): 303 s on 16 vCPUs (AMD EPYC).", "RPBE relaxation of a bulk metal in the DFT code (1 atoms): 9 s on 8 vCPUs (AMD EPYC).", "RPBE relaxation of a clean slab, 2 runs (64 atoms): 16 to 190 s each on 16 vCPUs (AMD EPYC).", "RPBE single point of a clean slab, with the search for lower states, in the DFT code (64 atoms): 210 s on 16 vCPUs (AMD EPYC).", "RPBE states of a free atom in the DFT code (1 atoms): 18 s on 8 vCPUs (AMD EPYC).", "RPBE points that settle a minimum, and its search for lower states, in the DFT code, 2 runs (65 atoms): 797 to 897 s each on 16 vCPUs (Intel Xeon).", "RPBE points that settle a saddle, and its search for lower states, in the DFT code (65 atoms): 410 s on 16 vCPUs (Intel Xeon)."]}